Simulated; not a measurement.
{"formula": "Sr(HF2)F", "space_group": "P2_1/c", "property": "band gap", "method": {"name": "HSE06, without phonons or spin–orbit coupling, but for the values that name the coupling", "program": "dft"}, "notes": ["Coordinates of k are in the reciprocal axes of the conventional cell."], "caution": "The crystal's structure or ground state is in some doubt; see the notes after the results.", "values": {"band_gap_eV": 8.92, "gap_type": "indirect, but nearly direct", "valence_top_at": "zone-boundary point k = (0.5, 0, 0)", "conduction_bottom_at": "Γ", "least_direct_gap_eV": 8.93, "least_direct_gap_at": "Γ", "band_gap_with_spin_orbit_eV": 8.92}, "structure": {"cell": {"a": 4.975, "b": 6.696, "c": 8.683, "beta": 110.2}, "sites": [["Sr", "4e", 0.1515, 0.1464, 0.2071], ["H", "4e", 0.2782, 0.5685, 0.062], ["F", "4e", 0.1042, 0.151, 0.9225], ["F", "4e", 0.2427, 0.6145, 0.9325], ["F", "4e", 0.3319, 0.5241, 0.1984]], "relaxed_in": "r²SCAN", "starting_structure": "a calculated one from the Alexandria database"}, "ground_state": {"method": "r²SCAN", "program": "dft", "energy_above_hull_meV_per_atom": 50, "band_gap_eV": 7.56, "magnetic_order": "none"}, "notes_on_the_results": {"notes": ["Spin–orbit coupling doesn't change the gap in r²SCAN on this structure, and so is taken not to change HSE06's.", "The remaining notes are on the crystal's structure and ground state.", "The crystal's relaxation moved far from the starting structure."], "on_the_method": {"known_error": "In our tests on 19 halides to which it gave over 6 eV, HSE06 was 2 eV narrower than the measured gap on average."}}, "run_times": {"this_property": ["HSE06 single point with band energies (20 atoms, 24 k-points, bands at 5 k-points): 24 s on 16 vCPUs (Intel Xeon).", "r²SCAN+SOC single point with band energies (20 atoms, 36 k-points, with a search for the band edges over many further k-points): 24 s on 16 vCPUs (Intel Xeon).", "Together these used 13 vCPU-minutes.", "Of these, the runs added for a study of the band edges with spin–orbit coupling (methods run: r²SCAN+SOC) used 6.4 vCPU-minutes.", "A calculation may also rest on runs that weren't added for it."]}}